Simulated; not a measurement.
{"formula": "Hf2ZrAg", "space_group": "P4/mmm", "property": "orbital make-up of the electronic states", "method": {"name": "r²SCAN, with Löwdin's projections of the states", "program": "our DFT code", "known_error": "In our tests on 61 crystals, our DFT code and VASP agreed within 0.05 eV on a centre and 1 point on a share nine times in ten, but another choice of orbitals often changes a share by 10 to 60% of itself, and typically moves a centre by 0.1 eV, or by 0.3 for an early metal's d and 0.7 for a metal's p."}, "notes": ["Our DFT code projects the states on free atoms' orbitals, made orthogonal by Löwdin's method, and our own script averages over energy, so counts and shares are approximate.", "A shell's centre is the mean energy of the middle 80% of its filled states, over all its element's atoms, and its marks are the means around their 10% and 90% points. Its count includes its share of the bonds, so a formally empty shell has one too.", "Energies are from the Fermi level, and states are counted down to −12 eV, or −17 for Hf 5d and Zr 4d. A shell may have gaps between its marks, so its centre is a mean and needn't be a level. Weight in a distant band can pull a mark far out, and the centre too.", "Densities of states are of both spins, and are converged to about 5%, except beside narrow peaks and in dips. Those at the Fermi level are averaged over about 0.1 eV, so beside a steep edge they take in its tail.", "The rest of the states lies in shells that aren't named, such as most elements' outer s, or in no orbital, as between the atoms. Most metals' empty p shells aren't projected on, so their neighbours' counts and shares take in part of that weight.", "These states are calculated without spin–orbit coupling, which would split Hf 5d."], "values": {"filled_shells": {"Hf 5d": {"electrons_per_atom": 3.0, "centre_eV": -1.59, "lower_mark_eV": -4.5, "upper_mark_eV": -0.3}, "Zr 4d": {"electrons_per_atom": 3.2, "centre_eV": -1.56, "lower_mark_eV": -2.9, "upper_mark_eV": -0.5}, "Ag 4d": {"electrons_per_atom": 9.7, "centre_eV": -5.52, "lower_mark_eV": -6.1, "upper_mark_eV": -4.5}}, "states_at_the_fermi_level_per_eV_per_atom": 0.72, "mean_states_per_eV_per_atom_in_ranges_from_the_fermi_level": {"−1.5 to 0 eV": 0.95, "−0.3 to 0 eV": 0.71, "0 to 0.3 eV": 0.89, "0 to 1.5 eV": 0.91}, "shares_at_the_fermi_level_percent": {"Hf 5d": 63, "Zr 4d": 15, "Ag 4d": 1, "the rest": 20}, "states_at_the_fermi_level_per_eV_per_atom_of_its_element": {"Hf 5d": 0.92, "Zr 4d": 0.44, "Ag 4d": 0.042}}, "structure": {"cell": {"a": 3.189, "c": 8.292}, "sites": [["Hf", "2g", 0, 0, 0.2623], ["Zr", "1c", 0.5, 0.5, 0], ["Ag", "1d", 0.5, 0.5, 0.5]], "relaxed_in": "r²SCAN", "starting_structure": "a calculated one from the Alexandria database"}, "ground_state": {"method": "r²SCAN", "program": "our DFT code", "energy_above_hull_meV_per_atom": 70, "magnetic_order": "none"}, "notes_on_the_results": {"notes": ["Within 1.5 eV of the Fermi level the density of states, per eV and atom and averaged over about 0.1 eV, is highest (1.47) at +0.95 eV. Within 1.5 eV of the Fermi level it is lowest (0.60) at +0.50 eV."]}, "run_times": {"this_property": ["Our DFT code, r²SCAN single point with density of states (4 atoms, 605 k-points, 3,528-point k-mesh for the density of states): 29 s on 4 vCPUs (AMD EPYC)."]}}